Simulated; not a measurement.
{"formula": "Cu3AgZn2", "space_group": "C2/m", "property": "Bader charges", "method": {"name": "r²SCAN, with Bader's analysis of the density", "program": "our DFT code", "known_error": "In our tests on over 100 crystals, our DFT code's and VASP's mean charges of an element differed by 0.01 e in the median, and by about 0.3 e at most, in perchlorates, where our DFT code's match a calculation with all the electrons."}, "notes": ["Sites are numbered by element in the order of the structure's list, and are given only where an element's atoms differ by 0.05 e or more.", "A Bader charge is not an oxidation state: in a salt it's usually smaller, and in an alloy it also counts how the atoms share the space.", "Our own script averages the atoms' charges, and gives any maximum of the density on a bond between two like atoms of a non-metal or metalloid to those atoms.", "Electrons between the atoms, as in an electride, count as an atom's unless the density has a maximum there."], "structure": {"cell": {"a": 13.68, "b": 3.569, "c": 7.772, "beta": 123.49}, "sites": [["Cu", "4i", 0.0804, 0, 0.19], ["Cu", "4i", 0.2485, 0, 0.1178], ["Cu", "4i", 0.418, 0, 0.0392], ["Ag", "4i", 0.4128, 0, 0.5407], ["Zn", "4i", 0.0908, 0, 0.7378], ["Zn", "4i", 0.261, 0, 0.6527]], "relaxed_in": "r²SCAN", "starting_structure": "a calculated one from the Alexandria database"}, "values": {"mean_charges_e": {"Cu": -0.06, "Ag": -0.3, "Zn": 0.24}, "charges_of_unlike_sites_e": {"Cu1": -0.04, "Cu2": -0.1, "Cu3": -0.04}, "mean_basin_volumes_Å3": {"Cu": 12.3, "Ag": 17.0, "Zn": 12.5}}, "ground_state": {"method": "r²SCAN", "program": "our DFT code", "energy_above_hull_meV_per_atom": 50, "magnetic_order": "none"}, "run_times": {"this_property": ["Our DFT code, r²SCAN single point with Bader charges (12 atoms, 675 k-points): 21 s on 16 vCPUs (AMD EPYC)."]}}